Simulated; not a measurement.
{"formula": "Sc2Ge2O7", "space_group": "C2/m", "property": "core-level binding energy in X-ray photoemission", "of": {"line": "Ge 3d5/2"}, "method": {"name": "HSE06 without the valence electrons' spin–orbit coupling, with a core electron taken out of one atom in a supercell of 55 atoms, and the valence electrons relaxed (ΔSCF)", "program": "dft", "known_error": "In our tests without moments, this calculation in HSE06 put 15 measured lines of elements past Ti too low by 0.4 to 2.8 eV, so only differences between one element's crystals should be set against measurements."}, "notes": ["The hole leaves the supercell charged. The DFT code adds 0.66 eV for its periodic images, with the electrons' permittivity of 3.5 to 3.7 that it gives in r²SCAN.", "Counted from the valence band's top, an energy tells as much of that top as of the atom's charge, and a spectrum that is counted from the Fermi level would lie higher.", "The energies are the calculation's own, with no measured line to set their scale. In the supercell, the DFT code's search for a lower state of the electrons was off. Satellites, vibrations and surfaces are left out.", "The remaining notes are on the crystal's structure and ground state.", "The gap in r²SCAN is typically 20 to 30% too narrow, by our tests."], "values": {"binding_energy_from_the_valence_band_top_eV": 27.95, "counted_from": "the valence band's top"}, "structure": {"cell": {"a": 6.569, "b": 8.696, "c": 4.921, "beta": 102.68}, "sites": [["Sc", "4g", 0, 0.3093, 0], ["Ge", "4i", 0.2369, 0, 0.4039], ["O", "2c", 0, 0, 0.5], ["O", "4i", 0.4128, 0, 0.7296], ["O", "8j", 0.2382, 0.1669, 0.2046]], "relaxed_in": "r²SCAN", "starting_structure": "a calculated one from the Open Quantum Materials Database"}, "ground_state": {"method": "r²SCAN", "program": "dft", "energy_above_hull_meV_per_atom": 11, "magnetic_order": "none"}, "notes_on_the_results": {"notes": ["The same calculation in plain r²SCAN gives 29.59 eV. Part of that difference is the core's own, and alike in all of the element's crystals.", "The remaining notes are on the crystal's structure and ground state.", "The crystal lies 11 meV per atom above another structure of this formula, one from the Materials Project in space group Fd-3m."]}, "run_times": {"this_property": ["HSE06 single point (11 atoms, 30 k-points): 11 s on 16 vCPUs (AMD EPYC).", "r²SCAN DFPT permittivity and Born charges with their ground state (11 atoms, 80 k-points, 80-point k-mesh for the density and further k-points of its own for the field's response): 8 s on 16 vCPUs (AMD EPYC).", "pydefect, image-charge correction: 2 s on 4 vCPUs (AMD EPYC).", "HSE06 ΔSCF core-level binding energy from a ground state and a spin-polarised core-hole run (55 atoms, 6 k-points): 10 min on 16 vCPUs (AMD EPYC).", "r²SCAN single point (11 atoms, 30 k-points): 7 s on 4 vCPUs (AMD EPYC).", "r²SCAN ΔSCF core-level binding energy from a ground state and a spin-polarised core-hole run (55 atoms, 6 k-points): 35 s on 16 vCPUs (AMD EPYC).", "Together these used 3.0 vCPU-hours."]}}